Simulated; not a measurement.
{"formula": "CuZn", "space_group": "Pm-3m", "property": "barrier to an atom's migration", "of": {"atom": "Cu", "mechanism": "interstitial", "path": "the easiest"}, "method": {"name": "r²SCAN in a supercell, on paths from nudged elastic bands in the learned potential PET-MAD", "program": "The DFT code, with UPET 0.3.1 and ASE 3.30 for the paths", "known_error": "For self-interstitials in our tests, plain r²SCAN was within 0.06 eV of the measured barrier in four pure metals, and 0.8 eV above it in platinum."}, "notes": ["The barrier is the least energy, above the lowest form of one isolated interstitial, at which the hops that were found join into an endless path. The energy to make the interstitial, its binding to other defects, and zero-point motion are left out.", "The supercell has 54 atoms and repeats every 8.8 Å, with the crystal's lattice held. The interstitial is neutral, since the crystal is a metal.", "The potential's own figures, the hops' lengths and the size corrections come from structures that the learned potential PET-MAD relaxed and DFT didn't. The potential was trained on r²SCAN.", "Each energy has its own size correction, for the strain between the defect and its periodic copies, which the potential finds in a cell of 216 atoms.", "The search follows a limited number of forms and hops, and can miss a lower path.", "Fixed settings of the search for hops, unless a run says otherwise: BFGS relaxes the defect's forms to 0.015 eV/Å or for 150 steps, whichever comes first. Each hop is first relaxed halfway along, in up to 5 of the roomiest ways past the atoms in between. Only hops that may bear on a barrier, and a few more, get a band, by one of those ways. Another way gets one only if its middle lies below that band's top, so a lower way can be missed. A band starts with 5 to 9 images between its ends, and has springs of 1 eV/Å² and the improved tangent. FIRE moves it to 0.3 eV/Å or for 25 steps, and then, with its top image climbing and looser limits for the others, to 0.04 eV/Å or for 80 steps. A band that passes a resting place is split there. A top image that hasn't settled is then moved on its own, by BFGS. A hop is given up if its ends relax to other places, if over 0.12 eV/Å is left on its top image, or if an atom jumps over 2.2 Å between images. In a larger cell BFGS relaxes each form and saddle to 0.01 eV/Å or for 110 steps, with a saddle kept from moving along its unstable mode, or along its band if none is found. It counts as lost there if its fastest atom's distance to one of its 4 nearest neighbours changes by over 0.3 Å. Any band still running 120 minutes into the search is stopped, and so is any relaxation at 180 minutes.", "Fixed settings of the denser bands in PET-MAD: up to 12 hops that still have no saddle, and may decide the easiest path or the barrier that was asked for, get such bands from two starts, and keep the lower. Those have 7 to 35 images between their ends, whatever number the run has set, and springs of 5 eV/Å². FIRE moves them whole for up to 250 steps, and only then do their top images climb, by BFGS. They are given up 220 minutes into the search, and in this potential the search's other two limits on time are 180 minutes longer than usual.", "Fixed settings of DFT's correction of a hop: it takes up to 10 quasi-Newton steps, which start from the potential's force constants and move no atom over 0.2 Å. They end once the next is predicted to change the energy by under 0.02 eV, or 0.06 after the last that is allowed, and that change is added. A saddle whose first forces reach 0.15 eV/Å (rms) is also tested by a step off it, if any step is left."], "caution": "Some of these results are doubtful; see the notes after them.", "structure": {"cell": {"a": 2.919}, "sites": [["Cu", "1a", 0, 0, 0], ["Zn", "1b", 0.5, 0.5, 0.5]], "relaxed_in": "r²SCAN", "starting_structure": "a measured one from the Crystallography Open Database"}, "values": {"barrier_eV": 0.13, "path_crosses_the_crystal": "in all three directions", "hops_calculated_in_DFT": [{"between": "form A and form A", "length_Å": 1.18, "direction": "along ⟨100⟩", "saddle_above_the_lowest_form_eV": 0.1}, {"between": "form A and form A", "length_Å": 1.18, "direction": "along ⟨210⟩", "saddle_above_the_lowest_form_eV": 0.13}, {"between": "form B and form A", "length_Å": 1.13, "saddle_above_the_lowest_form_eV": 0.14}], "energy_above_the_lowest_form_eV": {"form B": 0.0, "form A": 0.08}, "neighbours_of_the_moving_atom": {"at_the_limiting_saddle": "3 Zn at 2.18 to 2.46 Å and 2 Cu at 2.21 to 2.26 Å", "nearest_other_atom_there": "Cu at 2.60 Å", "nearest_Zn_there_had_they_not_moved": "1.24 to 2.38 Å"}, "size_correction_in_the_barrier_eV": 0.05, "by_the_learned_potential_alone": {"barrier_eV": 0.09, "energies_along_the_limiting_hop_without_size_correction_eV": [0.02, 0.06, 0.06, 0.05, 0.05, 0.03, 0.04, 0.02, 0.02], "limiting_hop_bows_by_Å": 0.6}}, "ground_state": {"method": "r²SCAN", "program": "dft", "energy_above_hull_meV_per_atom": 2, "magnetic_order": "none"}, "notes_on_the_results": {"notes": ["As the potential relaxes it, without DFT, the interstitial can rest in several forms. Form A is at (0.22, 0.22, 0.40), with 3 Zn at 2.19 to 2.43 Å and 2 Cu at 2.22 to 2.28 Å (1 atom of Zn has moved 1.0 Å). Form B, which is 0.04 eV lower, is a pair of Cu atoms 2.18 Å apart, in place of one on a site of Cu.", "As the potential relaxes it, form A has equivalent places 0.7 Å apart, which the search counts as one. No saddle was sought for the step between them, so if the path needs that step, the barrier may be higher.", "On the potential's interstitial and saddle, r²SCAN found forces of 0.05 eV/Å (rms). Relaxing them in r²SCAN moved atoms by up to 0.08 Å. That took 1 step for the interstitial and 1 step for the saddle.", "Of 6 candidate hops, the potential has a finished band for 3. The search dropped 2 of the 6 beforehand, for lying over about 5 eV halfway or for sliding to another resting place. Those with no finished band include one from form A to form A, of 1.67 Å, whose roughly relaxed middle lies at 0.15 eV.", "In the supercell the potential has 0.06 eV for the saddle that limits its own easiest path, and on the same structures, with no atom moved, a second potential, PET-OMat, has 0.02 eV.", "The remaining notes are on the crystal's structure and ground state.", "Learned potentials relaxed some other structures of this formula and put them higher, and DFT didn't calculate them, so one may still be lower."]}, "run_times": {"this_property": ["The learned potential PET-MAD, relaxations and nudged elastic bands for an interstitial's hops, then single points of the smaller cell in PET-OMat (55 atoms, at least 3 paths, minima and saddles relaxed again with 217 atoms): 6.9 min on 16 vCPUs (AMD EPYC).", "The learned potential PET-MAD, finite-difference Hessian to precondition DFT's steps, 5 runs (55 atoms): 43 to 54 s each on 4 vCPUs (AMD EPYC), summing to 4.0 min.", "r²SCAN single point, 10 runs (55 atoms, 5×5×5 k-mesh): 2.9 to 3.7 min each on 16 vCPUs (AMD EPYC), summing to 32 min.", "Together these used 11 vCPU-hours."]}}